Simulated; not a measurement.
{"material": "amorphous SiO₂/largely crystalline HfO₂ with an oxide layer of 75% V and 25% Zr", "family": "dipole layers between amorphous silica and largely crystalline hafnia", "design": {"dopant": "Zr", "codopant": "V", "share": 75}, "added_cations_1e14_per_cm2": {"V": 5.44, "Zr": 1.81}, "method": "Learned potentials made this structure. NEP89 quenched the two films, and PET-MAD relaxed them, and then, with every mass set to 25 u, melted the middle of the stack at 5000 K, held it at 3200 K for 4.5 ps, cooled it to 1400 K in 9 ps and then to 100 K, and relaxed it. r²SCAN at 500 eV (PAW, Γ point, dipole correction) then relaxed it for up to 12 steps, towards 0.12 eV/Å. Atoms tagged 0 stayed where the potentials put them, and those tagged 2 moved as one body. The undoped stacks' and crystalline oxides' values were calculated beforehand in the DFT code, with the same PAW files. A threshold shift is the vacuum step of a blank, which is the same stack with a layer of HfO₂, less this stack's.", "check_against_measurements": "This method missed its check: for six elements, differences between mean shifts were 0.32 V off, where 0.25 was allowed and predicting no change gives 0.44. That supports a large change's direction, and not its size. The other quantities are unchecked. No measured shift was compared for V. No measured shift was compared for Zr.", "limits": "There is no silicon channel, gate metal or fixed charge, and the layer was put at the interface by hand. The potentials have no explicit long-range electrostatics. PET-MAD's energies favour large dipoles more than r²SCAN's do, so it probably exaggerates differences between layers. The slab's free faces can set its gap. The melt's height is fixed by an assumed volume for each oxide, which the added thickness mostly repeats.", "note": "This is one small glass. Its step scatters from glass to glass by 0.6 to 1.2 V, depending on the layer, so only the mean of many is a prediction. A state's shares are as the DFT code divides it among the atoms, and another division would give other shares.", "zero_of_the_shifts": "The blank only adds HfO₂ to HfO₂, which should shift nothing, yet its vacuum step lies 0.26 ± 0.05 V from that of the stack with no layer, for an unknown cause. So the zero of these shifts is unsure by about that much, and those from the blank were mostly more negative than the measured ones. This layer's mean shift is negative from the blank and positive from the stack with no layer, so the calculation doesn't show which way it moves a threshold.", "threshold_shift_of_all_cells_V": {"mean": -0.141, "standard_error": 0.065, "cells": 125, "mean_from_the_stack_with_no_layer": 0.126}, "r2SCAN": {"vacuum_step_hafnia_less_silica_eV": -0.397, "slab_gap_eV": 1.336, "highest_filled_state_shares": {"O": 0.96, "Si": 0.0, "Hf": 0.04, "V": 0.0, "Zr": 0.0}, "lowest_empty_state_shares": {"O": 0.24, "Si": 0.01, "Hf": 0.0, "V": 0.73, "Zr": 0.02}, "threshold_shift_V": -1.025, "largest_force_left_eV_per_angstrom": 0.111, "dopants": {"V": {"effective_coordination_number": 3.77, "oxygen_bond_angstrom": 1.714, "share_of_its_oxygens_on_Si": 0.14, "share_of_its_oxygens_on_Hf": 0.57}, "Zr": {"effective_coordination_number": 5.16, "oxygen_bond_angstrom": 2.085, "share_of_its_oxygens_on_Si": 0.33, "share_of_its_oxygens_on_Hf": 0.58}}, "Si_O_Si_bridges": 43, "oxygens_on_one_Si": 10, "O_O_bonds": 0}, "structure_from_the_learned_potentials": {"cell_angstrom": [10.5, 10.5, 30.0], "elements": "O O Si O O O O O O Si Si O Si Si Si O O O Si O O O Si O O O Si Si O O Si O O O Si O Si O O Si O O O O O Si O Si O Si Si O O Si Si Si O O O O O Si O O O O Si Si O O O O Hf Hf O Hf O O Hf O Hf O O Hf Hf O Hf O Hf O O O O O O Hf O O O O O Hf O Hf O O Hf Hf O O Hf O O O O O O O O O Hf O O O O Hf O O Hf Hf Hf O O Hf O Hf Hf O O O O O Hf O O V V V O O O O O O O O O Zr O Zr O O O O O O V O O V V", "tags": "100001000111110101000100000111101001000111011101100111001001000100101010111212121111222121222211111122111121212122212122121122121111222222221122111111111111111111111111111", "positions_angstrom": [[5.538, 4.338, 10.278], [2.27, 1.735, 8.479], [4.449, 5.534, 6.281], [8.019, 7.15, 5.289], [8.524, 3.012, 6.513], [10.254, 5.244, 10.56], [5.318, 6.712, 5.54], [0.569, 9.319, 8.729], [6.514, 10.289, 7.779], [2.749, 0.707, 9.665], [2.05, 8.064, 11.946], [5.794, 8.826, 9.866], [8.905, 0.927, 13.9], [0.541, 1.34, 11.801], [6.81, 8.898, 8.596], [9.9, 6.843, 13.337], [5.598, 1.404, 5.916], [8.332, 9.025, 9.213], [6.651, 0.181, 6.181], [6.735, 7.722, 7.486], [9.37, 0.597, 7.932], [1.436, 1.543, 13.164], [8.494, 4.187, 7.626], [1.124, 5.967, 8.404], [9.398, 8.479, 6.98], [2.342, 7.92, 7.258], [1.857, 1.486, 6.891], [9.658, 3.749, 10.274], [4.194, 0.917, 10.367], [2.362, 1.226, 15.696], [6.656, 3.729, 11.341], [7.057, 4.287, 8.326], [4.132, 4.977, 12.611], [2.818, 5.676, 6.187], [5.484, 4.293, 8.671], [3.272, 2.858, 11.524], [4.62, 2.615, 6.414], [8.17, 0.663, 5.744], [8.886, 5.684, 7.21], [5.156, 8.472, 11.32], [1.28, 9.163, 12.832], [5.684, 6.948, 11.529], [1.88, 10.378, 6.659], [3.525, 8.483, 11.392], [0.141, 2.714, 11.024], [1.1, 5.987, 10.016], [4.791, 5.529, 7.876], [2.823, 4.338, 11.868], [5.642, 9.364, 12.617], [1.972, 9.331, 7.892], [1.638, 6.504, 6.938], [8.158, 3.546, 10.836], [9.621, 0.728, 12.408], [5.545, 5.882, 12.711], [9.27, 1.555, 6.609], [6.573, 7.714, 5.867], [1.213, 7.46, 10.671], [0.367, 1.914, 6.332], [4.869, 4.063, 5.681], [5.968, 2.328, 11.747], [4.868, 2.918, 8.015], [9.285, 6.987, 6.327], [3.149, 9.836, 8.884], [6.713, 4.781, 12.575], [9.59, 3.572, 8.654], [6.321, 9.27, 5.394], [4.457, 1.77, 11.697], [9.541, 9.507, 8.236], [1.518, 0.569, 10.744], [3.066, 2.214, 6.094], [2.366, 5.093, 10.538], [0.346, 6.641, 5.936], [8.512, 4.656, 20.474], [1.318, 7.1, 20.564], [10.228, 0.658, 21.05], [3.199, 0.728, 23.174], [7.581, 2.994, 19.785], [8.448, 9.819, 22.695], [4.695, 9.672, 20.562], [6.697, 7.414, 24.709], [1.344, 2.804, 14.815], [8.429, 10.083, 14.694], [10.129, 5.995, 21.082], [6.922, 1.328, 18.958], [10.198, 5.975, 23.185], [3.194, 4.601, 24.659], [8.452, 3.31, 24.282], [6.12, 7.413, 17.705], [4.95, 8.562, 24.279], [7.457, 1.192, 16.939], [1.45, 7.091, 22.893], [4.947, 1.846, 22.889], [4.949, 7.093, 22.891], [3.196, 9.851, 24.642], [8.628, 8.259, 17.198], [8.999, 10.138, 16.617], [5.344, 4.004, 15.515], [2.702, 8.708, 20.344], [6.804, 0.232, 20.828], [0.098, 8.747, 20.24], [10.197, 7.413, 24.708], [3.199, 5.974, 23.185], [3.268, 0.598, 21.101], [4.171, 4.186, 17.178], [5.11, 0.224, 18.875], [3.05, 6.051, 21.078], [6.698, 5.978, 23.182], [3.636, 0.66, 17.372], [10.202, 2.161, 24.702], [7.838, 8.139, 19.818], [8.449, 8.565, 24.28], [10.212, 4.302, 14.432], [8.454, 4.57, 22.702], [1.453, 1.845, 22.883], [1.444, 9.817, 22.695], [5.186, 0.674, 15.362], [6.701, 9.857, 24.651], [1.293, 6.158, 18.819], [4.954, 9.818, 22.696], [10.203, 4.603, 24.66], [1.534, 10.375, 20.36], [3.199, 2.158, 24.709], [4.939, 5.035, 18.753], [0.356, 9.62, 16.141], [4.944, 4.567, 22.703], [4.948, 3.31, 24.284], [8.205, 5.774, 18.748], [6.699, 4.604, 24.653], [4.945, 5.952, 20.443], [8.81, 9.774, 20.594], [3.342, 5.769, 14.537], [5.191, 7.838, 20.16], [8.447, 7.094, 22.891], [10.2, 0.726, 23.176], [6.698, 2.164, 24.705], [1.449, 8.561, 24.28], [6.698, 0.728, 23.177], [3.201, 7.411, 24.711], [10.198, 9.855, 24.65], [8.45, 1.845, 22.889], [10.074, 5.511, 17.0], [6.83, 5.645, 21.085], [1.451, 3.31, 24.281], [1.449, 4.566, 22.7], [7.971, 3.772, 16.294], [4.883, 7.922, 16.59], [0.594, 5.902, 13.755], [9.565, 4.21, 16.096], [10.325, 3.954, 19.374], [2.77, 4.075, 15.502], [2.223, 6.726, 12.907], [4.199, 0.956, 13.055], [3.844, 9.115, 17.195], [1.764, 4.306, 13.126], [3.324, 9.386, 14.445], [4.898, 2.326, 17.481], [2.131, 0.566, 18.589], [6.487, 2.393, 15.568], [5.182, 6.526, 14.108], [1.339, 10.223, 14.585], [2.352, 3.846, 18.152], [5.65, 8.686, 15.354], [0.276, 3.134, 16.692], [8.608, 0.134, 18.78], [7.696, 1.994, 13.981], [1.358, 6.433, 15.142], [4.786, 10.09, 14.055], [10.166, 1.353, 14.907], [3.917, 6.402, 16.375], [7.754, 7.348, 18.363], [0.827, 4.61, 18.234]]}, "structure_after_r2SCAN": {"cell_angstrom": [10.5, 10.5, 30.0], "elements": "O O Si O O O O O O Si Si O Si Si Si O O O Si O O O Si O O O Si Si O O Si O O O Si O Si O O Si O O O O O Si O Si O Si Si O O Si Si Si O O O O O Si O O O O Si Si O O O O Hf Hf O Hf O O Hf O Hf O O Hf Hf O Hf O Hf O O O O O O Hf O O O O O Hf O Hf O O Hf Hf O O Hf O O O O O O O O O Hf O O O O Hf O O Hf Hf Hf O O Hf O Hf Hf O O O O O Hf O O V V V O O O O O O O O O Zr O Zr O O O O O O V O O V V", "tags": "100001000111110101000100000111101001000111011101100111001001000100101010111212121111222121222211111122111121212122212122121122121111222222221122111111111111111111111111111", "positions_angstrom": [[5.557, 4.297, 10.279], [2.27, 1.735, 8.479], [4.449, 5.534, 6.281], [8.019, 7.15, 5.289], [8.524, 3.012, 6.513], [10.274, 5.264, 10.544], [5.318, 6.712, 5.54], [0.569, 9.319, 8.729], [6.514, 10.289, 7.779], [2.801, 0.725, 9.651], [2.119, 8.095, 11.918], [5.785, 8.848, 9.833], [9.118, 0.984, 13.921], [0.661, 1.409, 11.804], [6.81, 8.898, 8.596], [9.995, 6.875, 13.331], [5.598, 1.404, 5.916], [8.332, 9.026, 9.21], [6.651, 0.181, 6.181], [6.735, 7.722, 7.486], [9.37, 0.597, 7.932], [1.573, 1.636, 13.15], [8.494, 4.187, 7.626], [1.124, 5.967, 8.404], [9.398, 8.479, 6.98], [2.342, 7.92, 7.258], [1.857, 1.486, 6.891], [9.692, 3.761, 10.27], [4.249, 0.997, 10.319], [2.663, 1.328, 15.616], [6.694, 3.718, 11.346], [7.057, 4.287, 8.326], [4.179, 5.047, 12.63], [2.818, 5.676, 6.187], [5.484, 4.293, 8.671], [3.354, 2.896, 11.596], [4.62, 2.615, 6.414], [8.17, 0.663, 5.744], [8.886, 5.684, 7.21], [5.217, 8.462, 11.294], [1.42, 9.229, 12.807], [5.729, 6.929, 11.436], [1.88, 10.378, 6.659], [3.596, 8.506, 11.376], [0.219, 2.754, 10.998], [1.134, 5.993, 10.019], [4.791, 5.529, 7.876], [2.882, 4.382, 11.89], [5.785, 9.348, 12.555], [1.972, 9.331, 7.892], [1.638, 6.504, 6.938], [8.198, 3.53, 10.84], [9.778, 0.774, 12.418], [5.611, 5.917, 12.668], [9.27, 1.555, 6.609], [6.573, 7.714, 5.867], [1.27, 7.477, 10.654], [0.367, 1.914, 6.332], [4.869, 4.063, 5.681], [6.015, 2.328, 11.813], [4.868, 2.918, 8.015], [9.285, 6.987, 6.327], [3.149, 9.836, 8.884], [6.764, 4.804, 12.545], [9.59, 3.572, 8.654], [6.321, 9.27, 5.394], [4.503, 1.764, 11.709], [9.541, 9.507, 8.236], [1.606, 0.603, 10.754], [3.066, 2.214, 6.094], [2.405, 5.099, 10.537], [0.346, 6.641, 5.936], [9.02, 4.769, 20.43], [1.855, 7.186, 20.473], [10.743, 0.76, 20.958], [3.739, 0.837, 23.083], [8.09, 3.104, 19.727], [8.989, 9.928, 22.604], [5.215, 9.772, 20.474], [7.238, 7.524, 24.618], [1.583, 2.872, 14.834], [8.66, 10.132, 14.687], [10.654, 6.109, 20.991], [7.438, 1.41, 18.944], [10.739, 6.084, 23.094], [3.735, 4.71, 24.568], [8.992, 3.42, 24.191], [6.517, 7.506, 17.556], [5.49, 8.671, 24.188], [7.766, 1.231, 16.904], [1.99, 7.2, 22.802], [5.488, 1.955, 22.798], [5.489, 7.203, 22.8], [3.737, 9.961, 24.551], [9.027, 8.312, 17.117], [9.355, 10.224, 16.571], [5.684, 4.147, 15.445], [3.228, 8.807, 20.252], [7.316, 0.315, 20.752], [0.612, 8.834, 20.187], [10.737, 7.523, 24.617], [3.739, 6.084, 23.094], [3.798, 0.698, 21.009], [4.526, 4.347, 17.095], [5.575, 0.386, 18.798], [3.581, 6.162, 20.987], [7.238, 6.087, 23.092], [4.062, 0.762, 17.309], [10.743, 2.27, 24.611], [8.316, 8.271, 19.717], [8.989, 8.674, 24.189], [10.371, 4.392, 14.543], [8.994, 4.679, 22.612], [1.993, 1.954, 22.792], [1.984, 9.926, 22.604], [5.443, 0.746, 15.235], [7.241, 9.966, 24.56], [1.791, 6.216, 18.736], [5.494, 9.927, 22.605], [10.744, 4.712, 24.569], [2.057, 10.465, 20.308], [3.739, 2.267, 24.618], [5.382, 5.144, 18.65], [0.706, 9.691, 16.08], [5.485, 4.676, 22.612], [5.488, 3.42, 24.193], [8.604, 5.874, 18.686], [7.24, 4.713, 24.562], [5.462, 6.044, 20.355], [9.359, 9.855, 20.523], [3.452, 5.959, 14.547], [5.707, 7.93, 20.044], [8.988, 7.203, 22.8], [10.741, 0.835, 23.085], [7.239, 2.273, 24.614], [1.989, 8.67, 24.189], [7.239, 0.838, 23.086], [3.742, 7.52, 24.62], [10.738, 9.964, 24.56], [8.99, 1.954, 22.798], [10.45, 5.543, 17.06], [7.35, 5.769, 21.004], [1.992, 3.419, 24.19], [1.989, 4.675, 22.609], [8.236, 3.832, 16.425], [5.252, 8.0, 16.506], [0.696, 5.966, 13.79], [9.842, 4.233, 16.216], [10.813, 4.024, 19.389], [3.024, 4.21, 15.416], [2.294, 6.778, 12.888], [4.239, 0.84, 12.993], [4.298, 9.206, 17.19], [1.78, 4.366, 13.098], [3.56, 9.323, 14.497], [5.209, 2.455, 17.314], [2.575, 0.664, 18.515], [6.757, 2.495, 15.58], [5.282, 6.667, 14.019], [1.649, 10.309, 14.53], [2.756, 3.858, 18.054], [5.981, 8.777, 15.231], [0.574, 3.137, 16.733], [9.113, 0.233, 18.702], [7.947, 2.091, 13.988], [1.485, 6.577, 15.144], [5.001, 10.06, 14.035], [10.384, 1.41, 14.934], [4.185, 6.525, 16.349], [8.148, 7.441, 18.296], [1.261, 4.668, 18.201]]}, "run_times": ["melt and quench of 2 cells with the learned potential PET-MAD, 64 runs (171 atoms): 2,370 to 6,006 s each on 4 vCPUs (AMD EPYC, Intel Xeon).", "r²SCAN relaxation, 128 runs (171 atoms): 114 to 1,258 s each on 16 vCPUs (AMD EPYC, Intel Xeon).", "HSE06 single point, 3 runs (171 atoms): 1,173 to 1,382 s each on 16 vCPUs (Intel Xeon)."]}